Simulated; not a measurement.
{"fragment": "B", "formula": "B", "face": "CsCl-type RuSi(110)", "about": "Part of a survey of atoms and small clusters of C, B, Si and P, some with N or O, which a precursor or co-reactant might leave in the thermal atomic layer deposition of RuSi on itself. The slab was cut from the crystal at rev-vdW-DF2's lattice (a = 2.931 Å), and is 6.3 Å thick, with its lowest 50% of atoms held and Ru and Si outermost. In rev-vdW-DF2 it had the lowest surface energy of 8 endings of 5 low-index faces that aren't polar, each in its smallest cell, at chemical potentials midway between those of the film's equilibria with its two neighbouring solids. In rev-vdW-DF2's tests of this slab with Cl, CO and an adatom, a finer k-mesh than the energies' moved an energy of adsorption by up to 0.03 eV (1.5%), a wider cell (where the site was the same) by 0.02 eV (1.1%), and more held layers by 0.04 eV (2.2%), where the percentages are of those energies' mean size. The film is taken to be this form of the crystal, though it may grow in another, or be amorphous.", "method": "Plane-wave PAW DFT. rev-vdW-DF2 made the structures and vibrations, from starts that learned potentials proposed, and r²SCAN+rVV10, optB88-vdW and RPBE are single points on those structures. optB88-vdW is close kin to rev-vdW-DF2, so their agreement shows little, and RPBE has no dispersion, so it binds large fragments too weakly. A star marks what is adsorbed. Each fragment is alone in its cell on a clean face, where a film that grows is crowded and rough. Energies are electronic, with no zero-point energy unless they say so. The slab is Ru32Si32, with its lowest 32 atoms held, in a cell of 0.97 nm² by 20 Å, with a dipole correction. Its k-mesh is 2×2 shifted for structures and 3×3 for energies, which are extrapolated from a Gaussian smearing of 0.2 eV. Each energy had a search for lower electronic states. rev-vdW-DF2's also tested for a magnet, and the other methods have spin only where it found one. Free molecules and solids were relaxed in rev-vdW-DF2 too, in cells and meshes of their own, and each method has one cutoff for them and the slab. Atoms count as bonded within 1.22 times the sum of their covalent radii plus 0.1 Å, and hollows of different stacking aren't told apart. Wavenumbers are with the slab held still, so by the reduced mass the stretch of a bond to one of its atoms is too low, by up to about half where that atom is much the lighter.", "search": "The learned potential PET-MAD relaxed 32 starts, which were made by docking it at random sites. Another learned potential relaxed 48 more starts. DFT relaxed 2 of the proposed structures.", "known_errors": ["Against 9 binding energies of H, O and small molecules on Ru, Rh and Ir, derived from measurements, the mean absolute error was 0.33 eV (29% of the mean size) in rev-vdW-DF2, 0.49 (43%) in r²SCAN+rVV10, 0.33 (29%) in optB88-vdW and 0.29 (25%) in RPBE. In rev-vdW-DF2, all of them were too strong. RPBE's error is mostly that of NH₃ and two alkanes, which it binds too weakly or not at all. In rev-vdW-DF2, 7 differences between them of over 0.2 eV (0.61 on average) were 25% off, and 100% had the right sign. So rev-vdW-DF2 missed our pass mark (0.2 eV and 25%, with differences under 50% off and 85% right in sign). Trends between faces are barely tested. No measured case had a halogen, a precursor or a large ligand, or was on Mo or a compound.", "No measured case had B, Si, P, a bare cluster or a C–C scission, and the error in an energy of formation grows with each atom.", "A random 75 early fragments were searched again, about three times as hard and from another seed. In rev-vdW-DF2 that found a state over 0.1 eV lower (3% of a mean formation energy) in 6 of them, by at most 0.8 eV. The larger ones among them had had about 50 to 65 starts on PET-MAD, where later ones have 112."], "formation_energy_eV": {"reaction": "BH3(g) → B* + 1.5 H2(g)", "rev-vdW-DF2": -0.2, "r²SCAN+rVV10": -0.23, "optB88-vdW": -0.07, "RPBE": 0.17, "range": "0.40 eV, 239% of their mean size (0.16 eV without RPBE)", "signs": "differ, but only by RPBE's"}, "in_rev-vdW-DF2": {"bonded": "B to 3 Ru and 2 Si", "bonds_to_the_slab_Å": {"B1–Si(s)": [1.95, 1.95], "B1–Ru(s)": [2.09, 2.09, 2.32]}, "bader_charge_e": -1.16, "work_function_eV": {"clean": 5.14, "with_it": 5.11}, "d_band_centre_of_the_bonded_atoms_when_clean_eV": -1.43, "largest_move_of_a_slab_atom_Å": 0.53, "wavenumbers_cm-1": "237 592 808", "poses_and_their_eV_above_it_on_the_structures_mesh": [["B to 3 Ru and 2 Si", 0.0], ["B to 2 Ru and 1 Si", 0.1]], "structure_Å": "B1 0.00 0.00 0.13; Ru(s) 0.00 0.00 -2.19; Si(s) -1.13 -1.59 0.22; Si(s) 1.13 1.59 0.22; Ru(s) -1.69 1.20 -0.15; Ru(s) 1.69 -1.20 -0.15"}, "run_times": ["a search for a fragment's poses with the learned potential PET-MAD (65 atoms): 64 s on 16 vCPUs (Intel Xeon).", "relaxations with a learned potential, and not DFT (65 atoms): 6 s on one shared H100.", "rev-vdW-DF2 relaxation of a slab, 3 runs (64 to 65 atoms): 22 to 67 s each on 16 vCPUs (AMD EPYC, Intel Xeon).", "rev-vdW-DF2 single point on a slab, with a search for lower electronic states, 3 runs (64 to 65 atoms): 17 to 189 s each on 16 vCPUs (AMD EPYC).", "r²SCAN+rVV10 single point on a slab, with a search for lower electronic states, 2 runs (64 to 65 atoms): 117 to 542 s each on 16 vCPUs (Intel Xeon).", "optB88-vdW single point on a slab, with a search for lower electronic states, 2 runs (64 to 65 atoms): 28 s each on 16 vCPUs (AMD EPYC).", "RPBE single point on a slab, with a search for lower electronic states, 2 runs (64 to 65 atoms): 24 to 25 s each on 16 vCPUs (AMD EPYC).", "rev-vdW-DF2 force constants of an adsorbate by finite differences in the DFT code (65 atoms): 54 s on 16 vCPUs (AMD EPYC)."]}